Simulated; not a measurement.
{"formula": "SrIrPdGaSn", "space_group": "P4/nmm", "property": "optical response and colour of a metal", "method": {"name": "r²SCAN", "program": "dft", "known_error": "In our tests on 21 metals, its reflectance near 633 nm missed the measured one by 4 percentage points in the median, but by 19 to 28 in copper, TiN and AuAl₂, and in an earlier test by 38 in VN."}, "notes": ["The spectrum is that of independent particles, without local fields or spin–orbit coupling. The free electrons' damping isn't calculated, but taken as 0.1 eV. The transitions between bands are smeared by 0.1 eV, and their lifetimes, which would smooth peaks and dips, are left out.", "A reflectance is a flat surface's at normal incidence, and the colour is that of its mirror reflection in daylight. They and ε are means over polarisations. The film is free-standing and has that mean ε, and the sunlight is AM1.5G. The sphere is far smaller than the wavelength, and a value for a range is a mean over photon energy.", "The lowest plasmon is taken as the first energy at which ε₁ rises through zero with an ε₂ under 2, or under 5 if that zero is sharp. The strongest peak of energy loss can lie far higher. Over 8 eV ε₁ often grazes zero, so the plasmon can be many eV wide, and another zero could have counted. Its energy hasn't been tested against measurement."], "structure": {"origin_choice": 2, "cell": {"a": 4.565, "c": 10.191}, "sites": [["Sr", "2c", 0.25, 0.25, 0.2585], ["Ir", "2c", 0.25, 0.25, 0.6055], ["Pd", "2a", 0.75, 0.25, 0], ["Ga", "2b", 0.75, 0.25, 0.5], ["Sn", "2c", 0.25, 0.25, 0.8634]], "relaxed_in": "r²SCAN", "starting_structure": "a calculated one from the Open Quantum Materials Database"}, "values": {"unscreened_plasma_energy_of_free_electrons_eV": 4.22, "least_unscreened_plasma_energy_over_polarisations_eV": 3.5, "polarisation_of_plasmon_and_onset": "across c", "lowest_plasmon_eV": 12.71, "interband_onset_eV": null, "reflectance_percent": {"450 nm": 51, "550 nm": 56, "633 nm": 58, "650 nm": 58}, "permittivity_at_633_nm": {"ε1": -5.4, "ε2": 15}, "interband_ε2": {"0.5 eV": 93, "0.75 eV": 57, "1 eV": 29, "1.25 eV": 18, "1.5 eV": 16, "2 eV": 14, "3 eV": 8.7, "5 eV": 5.1}, "plasmonic_quality_−ε1/ε2_at_633_nm": 0.36, "colour_CIELAB": {"L*": 79, "a*": 0, "b*": 4, "C*": 4}, "sunlight_absorbed_by_an_opaque_piece_percent": 37, "daylight_through_a_10_nm_film_percent": 33, "width_of_hyperbolic_range_eV": 0.0, "absorption_of_a_small_sphere_in_water_um2_per_um3": {"400 to 700 nm": 25, "700 to 1350 nm": 6.5}, "mean_interband_ε2_from_800_to_2500_nm": 39}, "ground_state": {"method": "r²SCAN", "program": "dft", "energy_above_hull_meV_per_atom": 47, "magnetic_order": "none"}, "notes_on_the_results": {"notes": ["The free electrons' plasma energy is 4.22 eV (4.5 across c and 3.5 along c). The plasmon is given for light polarised across c, where the crystal conducts best. That polarisation's ε₁ first rises through zero at 4.45 eV, but with an ε₂ of 4.5 that is too damped to count as a plasmon. With such a loss a zero counts only if its width is under a fifth of its energy, and this one's width is 2.98 eV. The lowest zero that is sharp, or has little loss, is the plasmon at 12.71 eV.", "For light polarised across c, the ε₂ of the transitions between bands is already over 1 at 0.3 eV, the lowest energy that is looked at, so no onset is given. A clear window, in which it stays under 1 just above the plasmon, is looked for only where the plasmon lies under 5 eV.", "At 633 nm, depending on the polarisation, it reflects 56% across c and 61% along c, a contrast of 5 points.", "The absorption of a small sphere of it in water has no strong, clear peak between 0.5 and 5 eV, but rises to 65 μm² per μm³ by 5 eV. The sphere's plasmon needs ε₁ near −3.5 and a small ε₂.", "From 3.81 eV to 4.45 eV, ε₁ is negative for one polarisation and positive for another, and that is the widest of several such stretches. But to count as hyperbolic it has to be larger in size than ε₂ in both, and no such range is 0.05 eV wide. Within that stretch it comes nearest at 4.11 eV, where ε is −1.1 + 5.0i across c and 0.98 + 4.5i along c."]}, "run_times": {"this_property": ["r²SCAN single point with independent-particle optics (10 atoms, 294 k-points, 147-point k-mesh for the optics, 167 bands, k·p interpolation between the k-points): 94 s on 4 vCPUs (AMD EPYC)."]}}